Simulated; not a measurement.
{"material": "amorphous Al₅₉Si₂₇Ti₁₄ oxide", "family": "amorphous high-κ oxides", "design": {"base": "Al", "second": "Si", "second_percent": 27, "third": "Ti", "third_percent": 14, "fourth": null, "fourth_percent": 0, "nitrogen": 0}, "nominal_atomic_percent": {"Al": 21.81, "O": 63.03, "Si": 9.98, "Ti": 5.18}, "method": "One cell of this glass, which learned potentials quenched from the melt and DFT then relaxed. One cell's values scatter about the glass's. Springs kept the hot anions from pairing. So fast a quench leaves more disorder than a real glass has, and the composition may really crystallise or unmix. VASP then calculated the cells in r²SCAN+rVV10 at one k-point, without spin. A cell counts as relaxed if no force is over 0.15 eV/Å. A learned potential proposes how the ions follow a strain or a field, and directions in which it slides are pinned. That can leave one cell's modulus a fifth too high. The moduli are Voigt's averages, an upper bound. Neighbours are counted within 1.32 times the cation's usual distance to its three nearest anions, and their means are over the cations. The mean bond length averages each kind of bond's median. The formation energy is from the elements' crystals and molecules, whose runs had their own cutoff and k-meshes, with no correction. The electrons' responses are plain r²SCAN's. The spectrum is of independent electrons on a finer mesh, with the empty bands raised by HSE06's shift. Tauc's line is fitted where α is 30,000 to 200,000 per cm, and no gap is given where it ends well below the cells' lowest transitions. The index is at 633 nm, from ε∞ in a finite field, with that spectrum's dispersion.", "check_against_measurements": {"summary": "Against measurements on dense films and bulk glasses of oxides and oxynitrides, this method's mean error, and its root-mean-square error in a change, were: density 1% low and 5% (45 cases); Young's modulus 18% low and 21% (29 cases); index 1% high and 3% (34 cases); dielectric constant κ 3% low and 37% (76 cases); Tauc gap 13% low and 23% (31 cases, and 1 with no value). Over amorphous materials of all sorts, they were 1% high and 2% for 50 bond lengths, and 1% high and 13% for 53 coordination numbers. No formation energy or thermal conductivity was compared.", "properties": {"density": {"bar": "met", "least_change_taken_as_resolved": "12%"}, "Young's modulus": {"bar": "missed, with an error in a change of 21% (23% among films), against a bar of 11% and 64% for predicting no change", "least_change_taken_as_resolved": "26%"}, "refractive index": {"bar": "missed, with an error in a change of 4.1% among films, against a bar of 3.5% and 19% for predicting no change", "least_change_taken_as_resolved": "7%"}, "dielectric constant κ": {"bar": "missed, with an error in a change of 37% (45% among films), against a bar of 15% and 90% for predicting no change", "least_change_taken_as_resolved": "57%"}, "Tauc gap": {"bar": "missed, with an error in a change of 23%, against a bar of 9% and 39% for predicting no change", "least_change_taken_as_resolved": "26%"}, "mean bond length": {"bar": "missed, with an error in a change of 2.7% among films, against a bar of 2% and 22% for predicting no change", "least_change_taken_as_resolved": "4%"}, "mean coordination number": {"bar": "missed, with an error in a change of 13% (15% among films), against a bar of 10% and 69% for predicting no change", "least_change_taken_as_resolved": "17%"}}}, "atoms_in_the_cell": {"Al": 22, "O": 63, "Si": 10, "Ti": 5}, "density_g_per_cm3": 2.854, "youngs_modulus_gpa": 86.116, "mean_coordination": 4.243, "mean_bond_length_angstrom": 1.751, "formation_energy_ev_per_atom": -3.098, "static_dielectric_constant": 8.033, "refractive_index": 1.685, "tauc_gap_ev": 4.693, "bulk_modulus_gpa": 67.074, "shear_modulus_gpa": 33.482, "electronic_dielectric_constant": 2.777, "hse06_gap_between_levels_at_gamma_ev": 4.443, "failures": [], "structure_from_the_learned_potential": {"cubic_cell_side_angstrom": 10.737, "positions_angstrom": {"Al": [[7.882, 9.654, 5.718], [10.333, 10.049, 7.483], [3.678, 3.694, 9.233], [7.963, 0.555, 7.903], [1.481, 0.458, 1.025], [8.173, 7.353, 0.628], [4.604, 0.007, 1.729], [1.351, 8.448, 2.31], [6.772, 9.464, 10.663], [0.126, 9.312, 4.519], [3.668, 8.579, 10.667], [9.052, 5.283, 8.118], [7.586, 2.322, 5.501], [2.19, 9.096, 7.094], [6.338, 0.299, 3.564], [9.748, 2.114, 0.969], [3.481, 9.336, 4.327], [6.052, 6.662, 8.909], [8.547, 8.818, 2.812], [3.566, 6.909, 2.648], [0.613, 8.575, 10.194], [2.53, 1.835, 6.875]], "O": [[9.932, 7.659, 10.702], [10.103, 0.173, 4.429], [2.712, 5.115, 9.001], [3.607, 9.202, 6.038], [10.324, 8.552, 2.935], [3.174, 2.077, 8.58], [8.605, 9.664, 7.435], [5.157, 9.452, 0.597], [8.663, 5.659, 0.468], [2.269, 3.848, 1.932], [1.405, 2.033, 4.004], [9.147, 8.399, 5.129], [5.07, 3.951, 8.274], [4.512, 3.125, 2.779], [8.729, 2.365, 2.427], [1.799, 9.416, 3.766], [2.585, 4.53, 4.677], [5.453, 6.744, 7.297], [2.089, 7.583, 10.122], [0.557, 9.37, 8.709], [6.924, 3.632, 6.384], [2.519, 7.454, 7.616], [7.384, 0.717, 6.239], [1.79, 6.751, 3.074], [1.0, 9.492, 0.894], [8.926, 1.443, 10.381], [3.124, 8.279, 1.634], [6.246, 6.443, 4.595], [7.22, 2.331, 8.58], [8.751, 5.828, 4.431], [3.314, 10.039, 9.65], [4.107, 7.684, 4.088], [1.006, 2.623, 6.714], [3.068, 0.689, 1.592], [2.183, 0.201, 7.54], [6.995, 7.751, 10.007], [7.653, 9.942, 3.864], [6.183, 0.831, 1.874], [0.119, 1.136, 1.913], [4.131, 3.488, 0.131], [4.259, 5.595, 1.812], [9.416, 3.685, 7.612], [0.248, 6.495, 5.46], [6.708, 1.955, 4.055], [0.629, 9.367, 6.207], [10.666, 3.496, 0.589], [6.795, 2.79, 0.425], [9.768, 1.079, 7.595], [4.698, 10.359, 3.526], [7.742, 7.186, 2.48], [1.355, 1.049, 10.122], [3.608, 2.074, 5.541], [9.399, 2.519, 5.34], [6.989, 0.161, 9.566], [10.391, 5.619, 9.142], [0.681, 5.819, 0.918], [7.271, 5.144, 8.663], [0.133, 4.415, 3.143], [4.403, 7.145, 9.649], [6.339, 8.912, 5.909], [8.825, 6.573, 7.008], [8.056, 9.167, 1.106], [7.032, 4.561, 2.826]], "Si": [[10.166, 2.528, 6.858], [6.589, 3.794, 7.927], [7.384, 1.736, 10.127], [2.88, 6.694, 8.964], [2.514, 0.59, 9.135], [3.871, 4.055, 1.574], [10.141, 5.986, 10.65], [9.378, 6.812, 5.556], [0.76, 4.361, 1.621], [7.373, 5.965, 3.577]], "Ti": [[3.052, 2.862, 4.05], [1.141, 5.511, 4.237], [5.258, 7.571, 5.732], [6.913, 2.814, 2.316], [10.402, 1.733, 3.718]]}}, "structure_relaxed_by_dft": {"cubic_cell_side_angstrom": 10.727, "positions_angstrom": {"Al": [[7.878, 9.65, 5.697], [10.314, 10.04, 7.476], [3.663, 3.683, 9.22], [7.94, 0.558, 7.88], [1.481, 0.452, 1.03], [8.154, 7.346, 0.632], [4.598, 0.011, 1.716], [1.357, 8.427, 2.314], [6.765, 9.46, 10.654], [0.138, 9.306, 4.516], [3.658, 8.566, 10.653], [9.046, 5.288, 8.122], [7.578, 2.327, 5.479], [2.188, 9.089, 7.083], [6.332, 0.3, 3.553], [9.745, 2.101, 0.979], [3.49, 9.337, 4.333], [6.042, 6.655, 8.907], [8.551, 8.812, 2.813], [3.575, 6.898, 2.648], [0.598, 8.569, 10.194], [2.523, 1.831, 6.867]], "O": [[9.908, 7.654, 10.701], [10.109, 0.177, 4.446], [2.692, 5.1, 8.991], [3.601, 9.216, 6.042], [10.326, 8.546, 2.934], [3.153, 2.069, 8.576], [8.586, 9.658, 7.417], [5.143, 9.451, 0.578], [8.641, 5.648, 0.466], [2.274, 3.868, 1.943], [1.414, 2.05, 3.993], [9.137, 8.394, 5.108], [5.06, 3.931, 8.266], [4.517, 3.11, 2.772], [8.732, 2.352, 2.437], [1.808, 9.405, 3.764], [2.619, 4.529, 4.692], [5.456, 6.745, 7.293], [2.073, 7.574, 10.112], [0.527, 9.378, 8.723], [6.911, 3.633, 6.362], [2.494, 7.445, 7.605], [7.377, 0.719, 6.212], [1.8, 6.732, 3.077], [1.009, 9.475, 0.903], [8.921, 1.445, 10.375], [3.132, 8.263, 1.631], [6.234, 6.404, 4.582], [7.218, 2.329, 8.562], [8.755, 5.819, 4.445], [3.293, 10.015, 9.627], [4.104, 7.682, 4.088], [1.007, 2.635, 6.69], [3.067, 0.709, 1.585], [2.154, 0.201, 7.526], [6.978, 7.747, 9.999], [7.661, 9.949, 3.848], [6.184, 0.826, 1.858], [0.121, 1.121, 1.923], [4.118, 3.472, 0.126], [4.275, 5.584, 1.816], [9.41, 3.693, 7.608], [0.267, 6.508, 5.466], [6.69, 1.958, 4.039], [0.619, 9.34, 6.209], [10.662, 3.489, 0.61], [6.787, 2.8, 0.425], [9.754, 1.081, 7.574], [4.697, 10.346, 3.508], [7.748, 7.178, 2.488], [1.335, 1.044, 10.121], [3.62, 2.054, 5.544], [9.389, 2.528, 5.33], [6.981, 0.167, 9.553], [10.393, 5.618, 9.141], [0.666, 5.826, 0.939], [7.261, 5.142, 8.65], [0.144, 4.417, 3.167], [4.386, 7.131, 9.634], [6.333, 8.898, 5.859], [8.828, 6.583, 7.016], [8.038, 9.158, 1.11], [7.051, 4.551, 2.818]], "Si": [[10.158, 2.534, 6.848], [6.579, 3.794, 7.907], [7.377, 1.744, 10.115], [2.859, 6.681, 8.952], [2.487, 0.583, 9.125], [3.874, 4.045, 1.571], [10.124, 5.981, 10.649], [9.385, 6.816, 5.561], [0.76, 4.367, 1.64], [7.384, 5.951, 3.577]], "Ti": [[3.071, 2.861, 4.062], [1.164, 5.505, 4.256], [5.266, 7.546, 5.714], [6.914, 2.811, 2.311], [10.399, 1.735, 3.719]]}}, "run_times": ["melt and quench on the learned potential PET-MAD-S 1.6 (with VASP's single points, to correct its pressure), 6 runs (100 to 103 atoms): 5,352 to 9,787 s each on 4 vCPUs (AMD EPYC, Intel Xeon).", "r²SCAN+rVV10 relaxation in VASP, 6 runs (100 to 103 atoms): 242 to 1,423 s each on 16 vCPUs (AMD EPYC).", "r²SCAN response to a field in VASP, 4 runs (100 to 103 atoms): 609 to 1,912 s each on 16 vCPUs (AMD EPYC, Intel Xeon).", "r²SCAN+rVV10 force constants in VASP, 4 runs (100 to 103 atoms): 628 to 725 s each on 16 vCPUs (AMD EPYC, Intel Xeon).", "r²SCAN+rVV10 elastic constants in VASP, 6 runs (100 to 103 atoms): 749 to 1,285 s each on 16 vCPUs (AMD EPYC).", "HSE06 levels in VASP, 4 runs (100 to 103 atoms): 128 to 176 s each on 16 vCPUs (AMD EPYC).", "r²SCAN optical spectrum in VASP, 4 runs (100 to 103 atoms): 438 to 747 s each on 16 vCPUs (AMD EPYC, Intel Xeon)."]}